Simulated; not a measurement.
{"formula": "CdS", "space_group": "R3m", "property": "infrared spectrum", "method": {"name": "r²SCAN+rVV10, from the harmonic vibrations at Γ and the Born charges, with the response to a field in r²SCAN", "program": "dft", "known_error": "In our tests of r²SCAN on 200 measured infrared and Raman lines of 41 crystals, half of the frequencies were within 1.6% and nine in ten within 7%, soft ones worst, but no intensity was compared with a measurement."}, "notes": ["By symmetry, the optical modes are 5A1 + 5E, seen in both Raman and infrared spectra.", "Only a few kinds of bond are examined in naming a mode's motion, so it may also stretch others.", "The lines are at their harmonic, transverse frequencies. Stability away from Γ wasn't calculated. Intensities are areas, averaged over directions and for a mole of the formula as it's written. A relative one has the largest as 100. Brackets give the direction of the field that is absorbed. Only the main shares of the kinetic energy are given.", "The remaining notes are on the crystal's structure and ground state.", "The gap in r²SCAN+rVV10 is typically 20 to 30% too narrow, by our tests."], "structure": {"cell": {"a": 4.141, "c": 30.343}, "sites": [["Cd", "3a", 0, 0, 0], ["Cd", "3a", 0, 0, 0.2221], ["Cd", "3a", 0, 0, 0.4444], ["S", "3a", 0, 0, 0.0836], ["S", "3a", 0, 0, 0.3057], ["S", "3a", 0, 0, 0.528]], "relaxed_in": "r²SCAN+rVV10", "starting_structure": "a calculated one from the Alexandria database"}, "values": {"infrared_active_lines": 10, "strongest_line_cm-1": 236, "its_intensity_km_per_mol": 360, "total_intensity_km_per_mol": 549, "highest_polar_longitudinal_frequency_cm-1": 300, "lines": [{"frequency_cm-1": 36, "symmetry": "E (⊥ c)", "relative_intensity": 0, "raman_active": true, "kinetic_energy": "Cd 82%, S 18%"}, {"frequency_cm-1": 37, "symmetry": "E (⊥ c)", "relative_intensity": 0, "raman_active": true, "kinetic_energy": "Cd 82%, S 18%"}, {"frequency_cm-1": 119, "symmetry": "A1 (∥ c)", "relative_intensity": 0, "raman_active": true, "kinetic_energy": "Cd 92%"}, {"frequency_cm-1": 119, "symmetry": "A1 (∥ c)", "relative_intensity": 0, "raman_active": true, "kinetic_energy": "Cd 92%"}, {"frequency_cm-1": 231, "symmetry": "A1 (∥ c)", "relative_intensity": 52, "raman_active": true, "kinetic_energy": "S 78%, Cd 22%", "motion": "stretches Cd–S"}, {"frequency_cm-1": 236, "symmetry": "E (⊥ c)", "relative_intensity": 100, "raman_active": true, "kinetic_energy": "S 78%, Cd 22%", "motion": "stretches Cd–S"}, {"frequency_cm-1": 247, "symmetry": "E (⊥ c)", "relative_intensity": 0, "raman_active": true, "kinetic_energy": "S 82%, Cd 18%", "motion": "stretches Cd–S"}, {"frequency_cm-1": 250, "symmetry": "E (⊥ c)", "relative_intensity": 0, "raman_active": true, "kinetic_energy": "S 82%, Cd 18%", "motion": "stretches Cd–S"}, {"frequency_cm-1": 299, "symmetry": "A1 (∥ c)", "relative_intensity": 0, "raman_active": true, "kinetic_energy": "S 92%", "motion": "stretches Cd–S"}, {"frequency_cm-1": 300, "symmetry": "A1 (∥ c)", "relative_intensity": 0, "raman_active": true, "kinetic_energy": "S 92%", "motion": "stretches Cd–S"}]}, "measured": ["Measured on CdS (P63mc): zone-centre LO phonon 305 cm⁻¹ (bulk value, Raman).", "Measured on CdS (P63mc): zone-centre LO phonon 38.2 meV, or 308 cm⁻¹.", "Measured on CdS (phase not stated): zone-centre LO phonon 304 cm⁻¹ (1.6 K, photoluminescence phonon replicas)."], "ground_state": {"method": "r²SCAN+rVV10", "program": "dft", "energy_above_hull_meV_per_atom": 0, "magnetic_order": "none"}, "notes_on_the_results": {"notes": ["The Born charges, as means over directions and each element's atoms, are 2.16 for Cd and −2.16 for S."]}, "run_times": {"this_property": ["r²SCAN+rVV10 finite-difference Γ-point phonons with their ground state (6 atoms, 98 k-points): 19 s on 16 vCPUs (AMD EPYC).", "r²SCAN DFPT permittivity and Born charges with their ground state (6 atoms, 98 k-points, 784-point k-mesh for the density and further k-points of its own for the field's response): 83 s on 4 vCPUs (AMD EPYC).", "Together these used 11 vCPU-minutes."]}}